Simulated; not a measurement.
{"formula": "HfVTe4", "space_group": "P2/m", "property": "plasma frequency and Fermi velocity", "method": {"name": "r²SCAN+rVV10", "program": "The DFT code and BoltzTraP2 26.3.1", "known_error": "In our tests on 28 metals, its plasma frequencies missed the measured ones by 13% in the median and were mostly too high, most of all in the magnets Fe and FeSn, at 1.7 and 2.6 times the measured."}, "notes": ["BoltzTraP2 interpolated the bands from 868 irreducible k-points. The sums over the Fermi surface are at 300 K, without spin–orbit coupling. The plasma frequency is Drude's, unscreened. All electrons are taken to have one mean free path λ, which isn't calculated. Correlations that make electrons heavier are left out.", "These are the figures of the magnetic order that is given, and can change much with that order.", "The remaining notes are on the crystal's structure and ground state.", "r²SCAN+rVV10 can give a metal moments that are too large, or that the real one lacks, and can choose the wrong order."], "structure": {"cell": {"a": 6.67, "b": 3.813, "c": 6.641, "beta": 90.1}, "sites": [["Hf", "1a", 0, 0, 0], ["V", "1e", 0.5, 0.5, 0], ["Te", "2m", 0.3444, 0, 0.7459], ["Te", "2n", 0.1754, 0.5, 0.2656]], "relaxed_in": "r²SCAN+rVV10", "starting_structure": "a calculated one, made by putting other elements into a structure from the Materials Project or the Crystallography Open Database and relaxing it with the learned potential PET-OMat"}, "values": {"plasma_frequency_eV": 2.54, "rms_fermi_velocity_1e5_m_per_s": 4.59, "resistivity_times_mean_free_path_1e-16_ohm_m2": 38.8, "lowest_plasma_frequency_eV": 2.09, "highest_plasma_frequency_eV": 2.78, "resistivity_times_mean_free_path_along_best_axis_1e-16_ohm_m2": 33.7, "resistivity_times_mean_free_path_along_worst_axis_1e-16_ohm_m2": 53.7, "spin_polarisation_of_current_percent": -26}, "ground_state": {"method": "r²SCAN+rVV10", "program": "dft", "energy_above_hull_meV_per_atom": 66, "magnetic_order": "ferromagnetic"}, "notes_on_the_results": {"notes": ["The plasma frequency is 2.78 eV along b, 2.69 at 17° from a and 2.09 at 17° from the normal to the ab plane, with a root mean square of 2.54.", "The resistivity times λ is 33.7 × 10⁻¹⁶ Ω m² at 13° from [10−1], 34.3 along b and 53.7 at 14° from [101], with a harmonic mean of 38.8.", "The mean plasma frequency is 1.54 eV for the majority spin and 2.01 eV for the minority spin, which add in squares. In these sums the two spins have 0.23 and 0.10 states per eV and atom, with root-mean-square velocities of 3.34 and 6.68 × 10⁵ m/s. With one relaxation time, the current's spin polarisation is 26%, in favour of the minority spin."]}, "run_times": {"this_property": ["r²SCAN+rVV10 single point with band energies, 5 runs (6 atoms, 512 k-points, spin-polarised): from 23 s (bands at 117 k-points) to 35 s (bands at 868 k-points) on 16 vCPUs (AMD EPYC), summing to 2.3 min.", "BoltzTraP2, band interpolation and Boltzmann transport, 3 runs (6 atoms, 9 bands): from 6 s (117 irreducible k-points) to 11 s (868 irreducible k-points) on 4 vCPUs (AMD EPYC), summing to 26 s.", "Together these used 39 vCPU-minutes."]}}